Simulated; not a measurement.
{"material": "amorphous Nb₀.₈Mg₀.₂O₁.₈₉N₀.₂₁ on 4H-SiC", "family": "amorphous insulators on GaN and silicon carbide", "design": {"channel": "4H-SiC", "host": "Nb", "guest": "Mg", "share": 0.2, "nitrogen": 0.1}, "what": "one cell of amorphous Nb₀.₈Mg₀.₂O₁.₈₉N₀.₂₁", "formula": "Mg7Nb27N7O64", "method": "Quenched from the melt with the learned potential PET-MAD, which also gave the vibrations, and relaxed with its cell in r²SCAN (our DFT code). The gap with vibrations is from one snapshot, so its difference from the gap at rest is noisy. A gap is at Γ. It passes over one filled level for every 20 anions, and up to as many empty ones that are spread over fewer than ten atoms. The optical permittivity is from r²SCAN in VASP.", "check_against_measurements": {"summary": "Barriers for holes were compared with 18 photoemission values from three groups, mostly of simple oxides on GaN. A change of insulator within one group's values was 0.63 eV off, against 1.03 eV for predicting no change, but among the metal oxides alone it was hardly better than predicting no change. Barriers for electrons failed the same check (1.6 eV off, no better than no change), and oxynitrides, the interface's own dipole and the other properties are unchecked.", "properties": {"barrier for holes": {"bar": "missed, with an error in a change of 0.63 eV, where 0.5 was allowed and predicting no change gives 1.03", "least_change_taken_as_resolved": "0.65 eV"}}, "failed": {"barrier for electrons": "an error in a change of 1.63 eV, against a bar of 0.50 and 1.60 for predicting no change"}}, "known_limit": "Against 12 measured cases on GaN and SiC, ten of this method's conduction edges were within about 0.8 eV, as often high as low. MgO's was about 3 eV too low, and that of an oxide of Al and Ti 1.5 eV too high. So a change in the barrier for electrons between insulators was no better than predicting none.", "caveats": ["By our own rule, a cell is partly crystallised if its cations' strongest Bragg peak is over half a perfect crystal's. Glassy ones have 0.15 to 0.4 of it, and some lie between.", "The hybrid's gaps of these glasses can miss those of real films by about 2 eV either way. Silica's is 9.9 eV against a measured 8.9 (Afanas'ev and Stesmans, 2000), and MgO's barriers on GaN are 2.3 eV for holes and 0.1 for electrons, against a measured 1.2 and 2.8 (Supardan and colleagues, 2019)."], "quench_ps": 14.7, "partly_crystallised": false, "gap_ev": {"r2scan": 3.179, "hse06": 4.074, "dielectric_dependent_pbe0": 4.914, "dielectric_dependent_pbe0_with_vibrations": 4.722}, "cations": {"Mg": {"anions_around": 4.429, "median_bond_angstrom": 2.015}, "Nb": {"anions_around": 5.481, "median_bond_angstrom": 1.958}}, "largest_force_left_ev_angstrom": 0.034, "structure_from_learned_potential": {"lattice_angstrom": [[11.972, 0.0, 0.0], [0.0, 11.972, 0.0], [0.0, 0.0, 11.972]], "sites_fractional": [["Mg", 0.697, 0.9228, 0.6848], ["O", 0.146, 0.6791, 0.6291], ["O", 0.7947, 0.0265, 0.6032], ["Nb", 0.522, 0.5363, 0.6342], ["O", 0.6378, 0.7757, 0.6219], ["O", 0.7849, 0.6132, 0.8846], ["O", 0.1458, 0.182, 0.174], ["O", 0.5791, 0.0357, 0.2199], ["O", 0.4442, 0.2093, 0.2801], ["O", 0.8557, 0.444, 0.4167], ["O", 0.3233, 0.8252, 0.2503], ["O", 0.0952, 0.387, 0.5751], ["O", 0.6413, 0.4872, 0.2849], ["O", 0.3327, 0.5288, 0.6668], ["Nb", 0.2995, 0.1598, 0.2312], ["Mg", 0.2584, 0.9107, 0.3758], ["O", 0.939, 0.2303, 0.2282], ["O", 0.6075, 0.7567, 0.8784], ["Mg", 0.3249, 0.5422, 0.8422], ["Nb", 0.4745, 0.3367, 0.9892], ["N", 0.6702, 0.2296, 0.2096], ["Nb", 0.5867, 0.1613, 0.3311], ["Nb", 0.3114, 0.8772, 0.0993], ["O", 0.0028, 0.8063, 0.9086], ["O", 0.6784, 0.5098, 0.7399], ["O", 0.2074, 0.8754, 0.9787], ["O", 0.6156, 0.9783, 0.0016], ["Nb", 0.6547, 0.4941, 0.1244], ["N", 0.8031, 0.6002, 0.1807], ["O", 0.2075, 0.7261, 0.1215], ["O", 0.328, 0.0308, 0.1304], ["O", 0.7977, 0.8915, 0.8044], ["Nb", 0.6227, 0.5914, 0.8807], ["Nb", 0.6469, 0.1213, 0.0951], ["O", 0.2161, 0.3836, 0.8033], ["Nb", 0.861, 0.5258, 0.7466], ["O", 0.6041, 0.4474, 0.9503], ["N", 0.2434, 0.3381, 0.2893], ["O", 0.6228, 0.8038, 0.1832], ["Nb", 0.2038, 0.3924, 0.4431], ["Mg", 0.6258, 0.9053, 0.3214], ["O", 0.8377, 0.3751, 0.6659], ["Mg", 0.0862, 0.392, 0.921], ["Nb", 0.8154, 0.1023, 0.4777], ["Nb", 0.2384, 0.6763, 0.2842], ["Nb", 0.3296, 0.3383, 0.7056], ["O", 0.2982, 0.3219, 0.5418], ["Nb", 0.7831, 0.7594, 0.1793], ["N", 0.3552, 0.2832, 0.0844], ["O", 0.5021, 0.1534, 0.4824], ["Nb", 0.5028, 0.1263, 0.6332], ["Nb", 0.1295, 0.7333, 0.9755], ["Nb", 0.3092, 0.4289, 0.1327], ["Nb", 0.7027, 0.4127, 0.4082], ["O", 0.4854, 0.3834, 0.6472], ["O", 0.6981, 0.2522, 0.434], ["O", 0.7878, 0.8577, 0.3108], ["O", 0.9466, 0.7636, 0.215], ["O", 0.156, 0.4129, 0.0921], ["O", 0.4894, 0.5905, 0.7911], ["O", 0.3562, 0.4939, 0.9992], ["O", 0.0208, 0.6209, 0.0382], ["O", 0.9653, 0.4335, 0.1817], ["N", 0.7798, 0.8054, 0.0271], ["O", 0.5114, 0.4237, 0.1339], ["O", 0.0522, 0.3548, 0.38], ["O", 0.8982, 0.69, 0.7374], ["O", 0.3629, 0.1849, 0.7032], ["Nb", 0.606, 0.8286, 0.0198], ["O", 0.9559, 0.7863, 0.4792], ["O", 0.3311, 0.5653, 0.237], ["O", 0.2425, 0.5415, 0.4443], ["O", 0.6843, 0.0444, 0.4015], ["O", 0.424, 0.3503, 0.8434], ["O", 0.9657, 0.4707, 0.8366], ["O", 0.5652, 0.2067, 0.9909], ["O", 0.2733, 0.0718, 0.3499], ["O", 0.2051, 0.648, 0.8803], ["O", 0.4383, 0.8247, 0.0344], ["O", 0.0936, 0.6114, 0.2813], ["O", 0.7672, 0.395, 0.0777], ["O", 0.1054, 0.8852, 0.3232], ["O", 0.506, 0.8697, 0.4286], ["Nb", 0.0864, 0.3188, 0.2225], ["Nb", 0.9659, 0.5886, 0.179], ["O", 0.3523, 0.7894, 0.6319], ["O", 0.26, 0.7474, 0.4298], ["O", 0.9227, 0.02, 0.3994], ["N", 0.639, 0.4726, 0.5307], ["Nb", 0.8663, 0.2695, 0.0987], ["O", 0.9346, 0.5404, 0.6013], ["Nb", 0.9572, 0.8673, 0.3545], ["Nb", 0.8529, 0.7746, 0.8762], ["Nb", 0.2817, 0.6603, 0.5737], ["Mg", 0.6722, 0.3492, 0.6662], ["N", 0.5291, 0.9722, 0.6554], ["O", 0.4672, 0.6398, 0.5348], ["O", 0.6144, 0.6287, 0.0465], ["O", 0.7976, 0.1334, 0.0462], ["Mg", 0.9892, 0.693, 0.6027], ["O", 0.9068, 0.2284, 0.5196], ["O", 0.6247, 0.1977, 0.6881], ["Nb", 0.9452, 0.3822, 0.5379], ["Nb", 0.5032, 0.8314, 0.576], ["O", 0.9808, 0.2898, 0.0032]]}, "structure_after_r2scan": {"lattice_angstrom": [[11.925, -0.329, 0.517], [-0.329, 11.885, -0.011], [0.517, -0.011, 12.178]], "sites_fractional": [["Mg", 0.6857, 0.8814, 0.7089], ["O", 0.1342, 0.6938, 0.6324], ["O", 0.7759, 0.9708, 0.5852], ["Nb", 0.5157, 0.5836, 0.634], ["O", 0.598, 0.7332, 0.6452], ["O", 0.7929, 0.6106, 0.8828], ["O", 0.1416, 0.1789, 0.1977], ["O", 0.5843, 0.0386, 0.2208], ["O", 0.4473, 0.2084, 0.2876], ["O", 0.8363, 0.4295, 0.421], ["O", 0.3367, 0.8298, 0.246], ["O", 0.0661, 0.3399, 0.583], ["O", 0.6352, 0.5102, 0.2849], ["O", 0.3369, 0.5803, 0.6784], ["Nb", 0.2911, 0.166, 0.2498], ["Mg", 0.2649, 0.9056, 0.3798], ["O", 0.9355, 0.228, 0.2261], ["O", 0.636, 0.7634, 0.8733], ["Mg", 0.3288, 0.5417, 0.8475], ["Nb", 0.4708, 0.3264, 0.9933], ["N", 0.6852, 0.2369, 0.2102], ["Nb", 0.584, 0.1714, 0.3315], ["Nb", 0.3214, 0.8866, 0.0998], ["O", 0.0194, 0.7911, 0.8914], ["O", 0.6815, 0.5099, 0.7494], ["O", 0.221, 0.8859, 0.9821], ["O", 0.6447, 0.9825, 0.0021], ["Nb", 0.6496, 0.5021, 0.1264], ["N", 0.808, 0.6098, 0.1736], ["O", 0.2145, 0.7358, 0.1172], ["O", 0.3273, 0.0365, 0.1408], ["O", 0.8214, 0.8911, 0.7909], ["Nb", 0.6248, 0.5909, 0.8823], ["Nb", 0.6565, 0.1283, 0.0975], ["O", 0.2299, 0.3894, 0.805], ["Nb", 0.8554, 0.5232, 0.739], ["O", 0.5972, 0.4467, 0.9549], ["N", 0.2435, 0.3258, 0.3158], ["O", 0.6419, 0.8123, 0.1767], ["Nb", 0.1937, 0.3763, 0.4672], ["Mg", 0.6511, 0.9207, 0.3066], ["O", 0.8142, 0.3717, 0.6642], ["Mg", 0.0739, 0.389, 0.8825], ["Nb", 0.8257, 0.0652, 0.4767], ["Nb", 0.2289, 0.6881, 0.2732], ["Nb", 0.3432, 0.3178, 0.715], ["O", 0.2882, 0.3209, 0.5688], ["Nb", 0.8025, 0.7693, 0.1628], ["N", 0.3519, 0.2795, 0.1039], ["O", 0.497, 0.1032, 0.4766], ["Nb", 0.5031, 0.1029, 0.6262], ["Nb", 0.1403, 0.7423, 0.9714], ["Nb", 0.3196, 0.4313, 0.1472], ["Nb", 0.6826, 0.4414, 0.4109], ["O", 0.4729, 0.4097, 0.6757], ["O", 0.6231, 0.2953, 0.4323], ["O", 0.8094, 0.8729, 0.2919], ["O", 0.9643, 0.7716, 0.1893], ["O", 0.1609, 0.417, 0.1356], ["O", 0.4917, 0.5948, 0.8078], ["O", 0.3592, 0.4806, 0.0025], ["O", 0.0399, 0.611, 0.0361], ["O", 0.9532, 0.4297, 0.1925], ["N", 0.7993, 0.8087, 0.0128], ["O", 0.503, 0.4307, 0.1455], ["O", 0.0421, 0.3651, 0.3913], ["O", 0.8888, 0.6877, 0.7146], ["O", 0.3654, 0.162, 0.6975], ["Nb", 0.623, 0.8326, 0.0194], ["O", 0.9479, 0.762, 0.4503], ["O", 0.3188, 0.5696, 0.2465], ["O", 0.2269, 0.5266, 0.4807], ["O", 0.7083, 0.0683, 0.3859], ["O", 0.4188, 0.2994, 0.8594], ["O", 0.9601, 0.4666, 0.8156], ["O", 0.5679, 0.2075, 0.007], ["O", 0.2655, 0.0678, 0.3628], ["O", 0.2264, 0.6604, 0.8825], ["O", 0.4556, 0.8395, 0.0328], ["O", 0.081, 0.6162, 0.2807], ["O", 0.7633, 0.4073, 0.078], ["O", 0.1252, 0.8659, 0.3058], ["O", 0.547, 0.8664, 0.4258], ["Nb", 0.0793, 0.3166, 0.2417], ["Nb", 0.9689, 0.5857, 0.1751], ["O", 0.3377, 0.8235, 0.5839], ["O", 0.2449, 0.7365, 0.4197], ["O", 0.9544, 0.0044, 0.4038], ["N", 0.6267, 0.5062, 0.5404], ["Nb", 0.8673, 0.2878, 0.1068], ["O", 0.9411, 0.5273, 0.5894], ["Nb", 0.9716, 0.8575, 0.3372], ["Nb", 0.8663, 0.7734, 0.8608], ["Nb", 0.2698, 0.6674, 0.5706], ["Mg", 0.6429, 0.3662, 0.6639], ["N", 0.5373, 0.952, 0.6618], ["O", 0.4551, 0.6556, 0.5179], ["O", 0.6156, 0.6344, 0.0457], ["O", 0.8085, 0.1505, 0.0413], ["Mg", 0.9865, 0.6869, 0.5789], ["O", 0.8693, 0.2115, 0.52], ["O", 0.6123, 0.2035, 0.6613], ["Nb", 0.9235, 0.3683, 0.5372], ["Nb", 0.4985, 0.8293, 0.5638], ["O", 0.983, 0.3114, 0.0017]]}, "run_times": ["r²SCAN and HSE06 on the channel's crystal in our DFT code (8 atoms): 8 s on 16 vCPUs (Intel Xeon).", "melt, quench and vibrations of the glass with PET-MAD, 6 runs (105 atoms): 1,628 to 2,137 s each on 4 vCPUs (AMD EPYC).", "r²SCAN relaxation of the glass in our DFT code, 6 runs (105 atoms): 255 to 582 s each on 16 vCPUs (AMD EPYC, Intel Xeon).", "levels of the glass in our DFT code, once with HSE06 and twice with dielectric-dependent PBE0, 6 runs (105 atoms): 247 to 848 s each on 16 vCPUs (AMD EPYC, Intel Xeon).", "melt and quench of the insulator on the channel with PET-MAD, 10 runs (272 atoms): 800 to 2,025 s each on 16 vCPUs (AMD EPYC, Intel Xeon).", "r²SCAN relaxation of the stack in our DFT code, 10 runs (368 atoms): 185 to 612 s each on 16 vCPUs (AMD EPYC, Intel Xeon)."]}